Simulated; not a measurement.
{"formula": "Rb2U2HfSe6", "space_group": "C2/m", "property": "refractive index and optical absorption", "method": {"name": "r²SCAN+rVV10 by independent particles, moved to HSE06's gap, without excitons, local fields, phonons or spin–orbit coupling", "program": "dft", "known_error": "We have no test on magnets, and in our tests on 54 other crystals with direct gaps over 1.2 eV, it missed the refractive index measured below the gap by 3% on average."}, "notes": ["Spin–orbit coupling, which is left out, splits a partly filled f shell, and may change the gap and this spectrum markedly.", "The onsets share the error of HSE06's gap. We have no test on such magnets, and in our tests on four magnetic dioxides of actinides HSE06 missed the measured gap by 0.3 eV on average.", "The remaining notes are on the crystal's structure and ground state.", "A partly filled 5f shell has several states in r²SCAN, and a calculation can end in one that is up to 0.1 eV per atom above the lowest, with another gap and another ranking of the magnetic orders.", "The ground state's moments on uranium are the spins alone, without the orbital moments that spin–orbit coupling brings. The real moments on uranium, and their order, may be quite different, or they may vanish.", "r²SCAN puts the filled 5f levels of uranium too high and the empty ones too low, so the real gap may be much wider than r²SCAN's.", "The ground state's band edges weren't searched for again with spin–orbit coupling, so its gap with that may be too wide. The ground state's two gaps alone don't show whether spin–orbit coupling has inverted the bands.", "With spin–orbit coupling a gap in r²SCAN+rVV10 is usually too narrow, unless the bands are inverted, so it needn't be nearer the real one than the gap without.", "r²SCAN+rVV10 can choose the wrong magnetic order, or give one to a crystal that really has none."], "caution": "Some of these results are doubtful; see the notes after them.", "values": {"refractive_index_at_long_wavelengths": 2.87, "electronic_permittivity": 8.45, "refractive_index_at_589_nm": 1.71, "refractive_index_at_589_nm_by_polarisation": {"at 26° from b": 1.29, "at 25° from a": 1.53, "nearly perpendicular to the ab plane": 2.31}, "birefringence_at_long_wavelengths": 1.079, "birefringence_at_589_nm": 1.018, "abbe_number": null, "onset_of_direct_absorption_at_1_per_μm_eV": 0.99, "onset_above_band_gap_eV": 0.03, "onset_of_direct_absorption_at_10_per_μm_eV": 1.16, "direct_absorption_at_589_nm_per_μm": 7.0, "efficiency_of_an_ideal_solar_cell_0.5_μm_thick_by_direct_absorption_percent": 29.9}, "structure": {"cell": {"a": 7.173, "b": 12.272, "c": 8.429, "beta": 107.01}, "sites": [["Rb", "4g", 0, 0.1723, 0], ["U", "4h", 0, 0.3334, 0.5], ["Hf", "2c", 0, 0, 0.5], ["Se", "4i", 0.2419, 0, 0.306], ["Se", "8j", 0.2242, 0.1548, 0.6955]], "relaxed_in": "r²SCAN+rVV10", "starting_structure": "a calculated one from the Alexandria database"}, "ground_state": {"method": "r²SCAN+rVV10", "program": "dft", "energy_above_hull_meV_per_atom": 17, "magnetic_order": "antiferromagnetic", "kind_of_order_is_decided_in_this_method": false}, "notes_on_the_results": {"notes": ["Every transition is moved up by 0.65 eV, which makes the least direct gap 0.99 eV, as in HSE06. The band gap in HSE06 is 0.96 eV, and without phonons nothing is absorbed between the two.", "The transition across r²SCAN+rVV10's least direct gap is weak: its Kane energy 2|p|²/m is 0.24 eV, as a mean over polarisations. The first transition at that point whose mean Kane energy is 1 eV or more lies 2.31 eV higher.", "Some polarisation reaches 1 per μm at 0.99 eV, and at 1.24 eV all of them do, a spread of 0.25 eV. The first polarisation lies at 9° from b and the last perpendicular to the ab plane, 85° apart.", "Up to 8 eV, the mean ε₂, smoothed by 0.1 eV, has peaks of 10 at 1.3 eV, 6.6 at 3.9 eV, 5.4 at 5.1 eV and 6.5 at 7.3 eV.", "Light of 589 nm lies above the direct gap, so the index there is the real part of a complex one, which we haven't tested and which can change fast with the wavelength. The mean index rises by 0.2906 from 656 to 486 nm, for an Abbe number of 2.5, which doesn't count, since the crystal absorbs at or near those wavelengths.", "The mean indices, the absorption, its onsets and the efficiency are from n and k averaged over the three principal polarisations, whose permittivities are the eigenvalues of the complex tensor. The electronic permittivity is the mean of those eigenvalues in the static limit, and so needn't be the mean index squared. At 589 nm the three polarisations have indices of 1.30, 1.54 and 2.30, and coefficients 4πk/λ of 5.8, 13 and 2.0 per μm. The onsets that are given for single polarisations are for linear ones, which needn't be these. Where the polarisations differ much, a real film or powder can be far from their mean, depending on its grains' size and orientation.", "Sunlight (AM1.5G) offers 50.6 mA/cm² above the band gap of 0.96 eV, of which a film 500 nm thick on a mirror, with no reflection at its front, absorbs 48.6. With only the radiative loss of a perfect absorber with that gap, a film's efficiency would be 29.9%. That is as uncertain as the absorption near the edge.", "The shift exceeds the gap that it corrects, so the strength of the absorption near the edge is uncertain. Where that absorption is strong, the index is uncertain too, even at long wavelengths. In a magnet one shift for all transitions is crude, and those within an ion's own shell, which colour many such crystals, are missing. With uranium, spin–orbit coupling could lower the edge by anything from almost nothing to about 1.2 eV, and no value from this spectrum is corrected for that. If p, d or f levels of uranium form a band edge, spin–orbit coupling mixes them, which can brighten a weak or forbidden transition, though not one that parity forbids, and can shrink the spread between polarisations. r²SCAN+rVV10 misplaces the f levels of uranium, so the transitions from or to them are unreliable."]}, "run_times": {"this_property": ["HSE06 single point with band energies, 2 runs (22 atoms, 12 k-points, bands at 9 k-points, spin-polarised): 27 to 37 min each on 32 vCPUs (Intel Xeon).", "PBEsol+U single point, 2 runs (22 atoms, 4 k-points, spin-polarised): 41 s to 11 min each on 4 vCPUs (Intel Xeon).", "PBEsol+U search for the lowest filling of the orbitals (22 atoms, 4 k-points, spin-polarised, light settings): 6.0 min on 4 vCPUs (Intel Xeon).", "r²SCAN+rVV10 single point with independent-particle optics, with its SCF unconverged, 2 runs (22 atoms, 120 k-points, spin-polarised): 17 min (1 k-point for the optics, 87 empty bands) and 22 min (181 empty bands) on 16 vCPUs (Intel Xeon).", "r²SCAN+rVV10 single point with independent-particle optics, 2 runs (22 atoms, 120 k-points, spin-polarised): 29 min (1 k-point for the optics, 87 empty bands) and 2.7 h (181 empty bands, k·p interpolation between the k-points) on 32 vCPUs (Intel Xeon).", "Together these used 149 vCPU-hours."]}}